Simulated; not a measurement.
{"property": "migration barrier of a dopant or an impurity", "host": "BAs", "host_structure": "zinc-blende", "guest": "Al", "defect": "interstitial Al", "charge": 3, "unpaired_electrons": 0, "choice_of_charge": "A rough first look in r²SCAN tried the charges +3 and +1. This one was taken as the lowest of those over part of the gap. It needn't be the stable one at a given Fermi level.", "definition": "The highest point of the lowest path that was found on which the guest can travel without end in at least one direction, counted from the defect's lowest form (a form is a relaxed local minimum), at a fixed charge and spin. As for diffusion in equilibrium, the path needn't pass through that form, though a guest that starts there has to get out of it first. The guest may take a host atom's site while that atom stays beside it (within 3.3 Å for the lowest form, unless the path has a lower one, and about 4.7 Å on the way, or 0.3 Å more in the larger cell). It leaves out the energy to form the defect, and any trapping at others.", "method": "Plane-wave PAW DFT in our DFT code, on the host's r²SCAN lattice, with the supercell fixed and all atoms free. Forms were relaxed from many starts and joined by climbing-image elastic bands, in r²SCAN at 420 eV, in 64 sites with 2×2×2 k-points. The search then went on from its low forms and hops in 216 sites with one mean-value k-point. In all it took 38 relaxations and 11 bands in r²SCAN. r²SCAN's barrier is from single points on the deciding structures, at 520 eV with 2×2×2 k-points. HSE06's adds to each of those the change from r²SCAN to HSE06 in the 64-site cell, where both relaxed the forms and the bands. HSE06 had no search of its own. The barrier has no spin polarisation. Single points at 420 eV, with the searches' k-points, then tested the lowest form and the highest saddle against r²SCAN's triplet and, if that lay under 2.5 eV above, against a start with opposite spins. Warnings about magnetism can come from those. A charged cell has a uniform background, and no correction, which would nearly cancel in a barrier. There is no zero-point, thermal, spin–orbit or added dispersion term.", "known_errors": "Against measured barriers of interstitials, r²SCAN missed 13 in covalent semiconductors, mostly silicon, by 0.11 eV on average (at worst 0.75 too low); 5 of H, Li and He in TiO₂, SnO₂ and In₂O₃ by 0.42 eV on average (at worst 1.15 too low); and 10 loosely measured ones, most in nitrides, by 0.43 eV on average (at worst 1.15 too low). HSE06 did about as well. None was of a halogen or in HfO₂, ZrO₂ or Al₂O₃, and a measured barrier can include trapping or be along a harder direction. The search can miss a lower form or path. A second one, with other random starts and twice the effort, moved 3 of 97 barriers by over 0.1 eV. VASP, on the same structures, came within 0.02 eV of 18 r²SCAN barriers of closed-shell defects in hosts with a gap, on average, and 0.11 at worst.", "migration_barrier_eV": {"r2SCAN": 2.11, "HSE06": 2.16}, "r2SCAN_barrier_is_for_travel": "in all three dimensions", "directions": {"about": "These are r²SCAN's as relaxed, and those by extent count from form A. Directions and planes are in the conventional cell, and stand for their equivalents, which together may span more dimensions than one path does. All but the lowest had a lighter search, and so are upper bounds.", "r2SCAN_barriers_by_extent_of_travel_eV": {"in all three dimensions": 2.1}}, "path": {"about": "Structures and energies here are r²SCAN's as relaxed, before the final single points, and energies count from form A. A letter stands for all of a form's copies by symmetry, and a hop may be taken either way. Up to five of the lowest forms are listed, with those on the path. Other atoms than those named may lie well off their sites.", "forms": {"A": {"r2SCAN_energy_eV": 0.0, "is": "Al between the sites. Nearest to the guest are 4 B at 2.13 to 2.14 Å and 6 As at 2.52 to 2.53 Å."}, "B": {"r2SCAN_energy_eV": 1.72, "is": "Al between the sites. Nearest to the guest are 4 As at 2.27 to 2.28 Å and 6 B at 2.43 to 2.45 Å."}}, "hops": [{"hop": 1, "between": ["A", "B"], "largest_moves": "Al by 2.1 Å", "r2SCAN_energies_along_it_eV": [0.0, 1.06, 2.1, 1.9, 1.72], "is_the_highest": true}], "a_sequence_of_hops_that_repeats": [1, 1], "at_the_highest_saddle": "Nearest to the guest are 3 B at 2.15 to 2.16 Å and 3 As at 2.26 Å."}, "r2SCAN_as_relaxed_by_sites_in_the_supercell_eV": {"64": 2.14, "216": 2.1, "64, for the larger cell's form and saddle": 2.14}, "structures": {"about": "The cells are the host's r²SCAN ones. The atoms are those within 4.5 Å of the guest, in Å from it, as r²SCAN relaxed them. The saddle needn't lie beside the lowest form.", "space_group": "F-43m (216)", "conventional_cell_ang": [[4.784, 0.0, 0.0], [0.0, 4.784, 0.0], [0.0, 0.0, 4.784]], "supercell_ang": [[0.0, -14.351, 0.0], [-14.351, 0.0, 0.0], [0.0, 0.0, -14.351]], "lowest_form": ["Al 0.00 0.00 0.00", "B -1.23 -1.23 1.23", "B 1.23 1.23 1.23", "B 1.23 -1.23 -1.23", "B -1.23 1.23 -1.23", "As 0.00 -2.52 0.00", "As 0.00 0.00 2.52", "As -2.52 0.00 0.00", "As 0.00 0.00 -2.53", "As 2.53 0.00 0.00", "As 0.00 2.53 0.00", "B -1.23 -3.63 -1.23", "B -1.23 1.23 3.63", "B 3.63 1.23 -1.23", "B -3.63 -1.23 -1.23", "B -3.63 1.23 1.23", "B 1.23 1.23 -3.63", "B -1.23 -1.23 -3.63", "B -1.23 3.63 1.23", "B 1.23 3.63 -1.23", "B 1.23 -3.63 1.23", "B 1.23 -1.23 3.63", "B 3.63 -1.23 1.23", "As -2.41 -2.40 -2.41", "As -2.41 2.41 2.40", "As 2.41 2.41 -2.41", "As 2.41 -2.41 2.41", "As -2.42 -2.42 2.42", "As 2.42 2.42 2.42", "As 2.42 -2.42 -2.42", "As -2.42 2.42 -2.42"], "highest_saddle": ["Al 0.00 0.00 0.00", "B -0.45 -2.06 0.45", "B 2.06 0.45 0.45", "B -0.46 0.46 -2.06", "As 0.87 -0.87 1.90", "As -1.90 -0.85 -0.87", "As 0.85 1.90 -0.87", "As -1.60 1.60 1.59", "B -0.42 0.42 2.89", "B -2.89 0.43 0.42", "B -0.43 2.89 0.42", "As 0.78 -3.18 -0.78", "As 3.18 -0.78 -0.78", "As 0.78 -0.78 -3.19", "B 1.96 -1.96 -1.97", "As -1.66 -3.20 1.65", "As 3.20 1.66 1.65", "As -1.66 1.66 -3.21", "B 2.09 -2.09 2.92", "B -2.93 -2.08 -2.09", "B 2.08 2.93 -2.09", "As -1.64 -0.78 4.04", "As 0.78 1.64 4.04", "As -4.05 -0.78 1.63", "As 0.78 4.05 1.63", "As -4.05 1.64 -0.79", "As -1.64 4.05 -0.79", "B -2.83 -1.97 2.82", "B 1.97 2.83 2.82", "B -2.83 2.83 -1.98"]}, "warnings_in_any_run_including_those_set_aside": {"cutoff_below_recommended": "The cutoff of 420 eV is below the recommended 500 eV.", "neb_end_point": "The last end point is at least 1.725 eV higher than another geometry on the same side of the energy maximum, so the barrier from this end point is underestimated.", "lost_moment": "An atom or the cell lost its initial magnetic moment."}, "run_times": ["a first look at one charge, with several r²SCAN relaxations side by side, in our DFT code (65 atoms): 261 s on 16 vCPUs (AMD EPYC).", "a stretch of the search, which is many r²SCAN relaxations and elastic bands, in our DFT code, 2 runs (65 to 217 atoms): 1,292 to 1,702 s each on 16 vCPUs (AMD EPYC).", "r²SCAN single point, in our DFT code, 2 runs (65 atoms): 28 to 33 s each on 16 vCPUs (AMD EPYC).", "r²SCAN single point, at the higher cutoff and on the finer mesh, in our DFT code, 2 runs (217 atoms): 194 to 201 s each on 16 vCPUs (AMD EPYC).", "relaxations in r²SCAN and then in HSE06, in our DFT code (65 atoms): 111 s on 16 vCPUs (AMD EPYC).", "elastic bands in r²SCAN and then in HSE06, with their ends' relaxations, in our DFT code (65 atoms): 416 s on 16 vCPUs (AMD EPYC).", "HSE06 single point, in our DFT code (65 atoms): 88 s on 16 vCPUs (AMD EPYC).", "r²SCAN single points that test a closed shell against spin-polarised states, in our DFT code (217 atoms): 513 s on 16 vCPUs (AMD EPYC).", "r²SCAN and HSE06 single points that test a closed shell against spin-polarised states, in our DFT code, 2 runs (65 atoms): 557 to 679 s each on 16 vCPUs (AMD EPYC)."]}